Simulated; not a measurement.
{"formula": "Cs2RhBr6", "space_group": "Fm-3m", "property": "relaxed structure and formation energy", "method": {"name": "r²SCAN+rVV10", "program": "dft"}, "notes": ["A learned potential took the relaxation's first steps, and DFT finished it. No distortion of lower symmetry was looked for, except any that an order of spins or orbitals brings, so the crystal may be unstable against one.", "The hull is built from a list of measured and predicted phases of these elements, in the same method. Most of those were relaxed by a learned potential and then loosely by DFT, which in a few left the potential's cell as it was.", "In our tests the cohesive energies of 22 transition metals missed by 0.4 eV per atom on average, and a compound carries its elements' errors in proportion.", "The states at the Fermi level are averaged over about 0.1 eV.", "The formation energy is relative to bcc Cs, fcc Rh and solid Br₂.", "Our list of phases has no other structure of this formula, so none was compared.", "Without a U, r²SCAN+rVV10 can turn an insulating oxide or halide with moments into a metal.", "The calculation leaves out spin–orbit coupling, which is strong on Rh, and can change or remove the moments, and with them the order and any gap.", "r²SCAN+rVV10 can give a metal moments that are too large, or that the real one lacks, and can choose the wrong order."], "caution": "Some of these results are doubtful; see the notes after them.", "values": {"formation_energy_eV_per_atom": -1.2, "energy_above_hull_meV_per_atom": 20, "cohesive_energy_eV_per_atom": 3.01, "band_gap_eV": 0.0, "states_at_fermi_level_per_eV_per_atom": 0.46, "unenhanced_sommerfeld_coefficient_mJ_per_K2_per_mol_of_atoms": 1.08, "density_g_per_cm3": 4.82, "volume_Å3_per_atom": 32.46, "magnetic_order": "ferromagnetic", "kind_of_order_is_decided_in_this_method": false, "net_moment_μB_per_formula_unit": 1.0, "dimensions_of_bonding": 3, "is_polar": false, "nearest_neighbours_Å": {"Rh–Br": 2.49, "Cs–Br": 3.73}, "neighbours": {"Cs": "12 Br at 3.73 Å [CsBr₁₂ cuboctahedron]", "Rh": "6 Br at 2.49 Å [RhBr₆ octahedron]", "Br": "1 Rh at 2.49 Å and 4 Cs at 3.73 Å"}, "lowest_mixture_of_other_formulas": [{"formula": "Cs3Rh2Br9", "space_group": "P6_3/mmc", "share_of_atoms": 0.778, "formation_energy_eV_per_atom": -1.253, "structure_is_from": "Alexandria"}, {"formula": "CsBr3", "space_group": "Pnma", "share_of_atoms": 0.222, "formation_energy_eV_per_atom": -1.102, "structure_is_from": "the Materials Project"}], "energy_above_that_mixture_meV_per_atom": 20}, "structure": {"cell": {"a": 10.533}, "sites": [["Cs", "8c", 0.25, 0.25, 0.25], ["Rh", "4a", 0, 0, 0], ["Br", "24e", 0.2361, 0, 0]], "relaxed_in": "r²SCAN+rVV10", "before_relaxation": {"source": "a calculated one, made by putting other elements into a structure from the Materials Project or the Crystallography Open Database and relaxing it with the learned potential PET-OMat", "space_group": "Fm-3m", "cell": {"a": 10.952}, "sites": [["Cs", "8c", 0.25, 0.25, 0.25], ["Rh", "4a", 0, 0, 0], ["Br", "24e", 0.2285, 0, 0]]}}, "notes_on_the_results": {"notes": ["Opposed spins lay about as low or lower in the rougher runs, and that order may not have been relaxed in the structure by which parallel spins then gained, so the kind of order isn't decided.", "A distortion to a lower symmetry strains the crystal by up to 0.3% and shifts atoms by up to 0.02 Å, which is averaged out in the structure that is given."], "on_the_method": {"known_error": "On compounds with a large volume per atom in our tests, it missed measured formation enthalpies by 0.06 eV per atom and volumes by 1.7% on average. Its competing phases and elements may have used any of our builds. Put on one zero, their energies agreed within 0.13 meV per atom in nine of ten, but about one magnetic run in fifty ended in another state."}}, "run_times": {"relaxation_and_ground_state": ["The learned potential PET-MAD, first guess at the structure, which DFT may not use (9 atoms): 9 s on 4 vCPUs (Intel Xeon).", "r²SCAN+rVV10 single point, 10 runs: from 7 s (9 atoms, 4×4×4 k-mesh, light settings) to 27 s (18 atoms, 32 k-points, spin-polarised, light settings) on 4 vCPUs (Intel Xeon), summing to 2.7 min.", "r²SCAN+rVV10 single point, 9 runs (spin-polarised): from 9 s (18 atoms, 25 k-points, light settings) to 31 s (18 atoms, 256 k-points) on 16 vCPUs (Intel Xeon), summing to 2.5 min.", "r²SCAN+rVV10 relaxation, 2 runs (spin-polarised): 14 s (9 atoms, 5×5×5 k-mesh, 5 steps) and 20 s (18 atoms, 64 k-points, 4 steps) on 16 vCPUs (Intel Xeon).", "r²SCAN+rVV10 single point with band energies, 3 runs (9 atoms, 7×7×7 k-mesh, spin-polarised): from 20 s (bands at 20 k-points) to 23 s (bands at 101 k-points) on 16 vCPUs (Intel Xeon), summing to 63 s.", "Together these used 77 vCPU-minutes."]}}